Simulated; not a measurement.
{"formula": "EuMn(CO3)2", "space_group": "R-3", "property": "magnetocrystalline anisotropy and orbital moments", "method": {"name": "r²SCAN with spin–orbit coupling, in the projected form, by second variation, and then self-consistently, without the spins' canting", "program": "dft", "known_error": "On insulators with first-row d³ or high-spin d⁵ ions in our tests, it missed the measured anisotropy by up to 0.35 meV per magnetic atom. On eight of those in the DFT code, second variation missed by up to 0.13 meV, which was half of that crystal's measured value, and gave the wrong sign for one with a tiny anisotropy. r²SCAN has no unique form for spins that can tilt. On 60 random magnets with small cells, in the DFT code but with older PAW data and coarser k-meshes, the spin–orbit part in its multicollinear form, which we trust less, differed from the projected form's by a median of 21%, and had the other sign for 6."}, "notes": ["These values belong to the calculated collinear order, which may well not be the real one, and another order would have others.", "In the calculated order, spins are opposed in all of the Eu–Mn pairs at 4.02 Å and in none of the Eu–Eu pairs at 4.99 Å. The real crystal's pattern can be another.", "A half-filled f shell has next to no orbital moment, so its own anisotropy is small. In our tests on gadolinium and on compounds of it and of europium, the results that passed our checks missed the measured anisotropy by up to 0.4 meV for each such atom in insulators, in r²SCAN, and by up to 1.8 in metals, in PBEsol. Semilocal functionals put europium's filled f levels too high, so where they come near the Fermi level the miss can be larger. In our tests on its compounds they mostly came so near that no result passed them.", "The anisotropy is for 0 K, and includes the dipolar energy. We haven't tested the orbital moments against measurements.", "The remaining notes are on the crystal's structure and ground state.", "r²SCAN can make the volume of a compound of divalent Eu 5% too small.", "r²SCAN puts europium's filled 4f states too high, so the real gap may be much wider than r²SCAN's.", "r²SCAN+U can choose the wrong magnetic order, or give one to a crystal that really has none."], "caution": "Some of these results are doubtful; see the notes after them.", "structure": {"cell": {"a": 4.988, "c": 16.859}, "sites": [["Eu", "3a", 0, 0, 0], ["Mn", "3b", 0, 0, 0.5], ["C", "6c", 0, 0, 0.2424], ["O", "18f", 0.044, 0.2772, 0.2437]], "relaxed_in": "r²SCAN+U (U = 1.7 eV on Mn)", "starting_structure": "a calculated one from the Open Quantum Materials Database"}, "values": {"anisotropy_constant_MJ_per_m3": -0.0083, "anisotropy_energy_meV_per_magnetic_atom": -0.0031, "easy_plane_at_right_angles_to": "c", "direction_is_clear_of_the_known_error": false, "spin_magnetisation_T": 0.19, "orbital_moments_μB": {"spins along c": {"Eu": -0.018, "Mn": 0.001}, "spins along a": {"Eu": -0.016, "Mn": 0.002}}}, "ground_state": {"method": "r²SCAN+U", "program": "dft", "energy_above_hull_meV_per_atom": 22, "magnetic_order": "ferrimagnetic", "kind_of_order_is_decided_in_this_method": false}, "notes_on_the_results": {"notes": ["Spin–orbit coupling is added to the collinear state by second variation, and then self-consistently. In r²SCAN the spin moments within atomic spheres are Eu 6.77, Mn −4.25 μB. This calculation leaves out the U, so its moments and gap differ from the ground state's. The magnetic atoms are taken to be those of Eu and Mn. Without spin–orbit coupling, and on a rough k-mesh, the gap is about 0.8 eV. With the coupling, the narrowest in the self-consistent runs is 0.55 eV.", "The spins come out lying in the plane at right angles to c. Along c they cost 0.0031 meV per magnetic atom more, so K = −0.0083 MJ/m³, to within about 0.0001 from the k-points and their smearing. K is less than semilocal functionals can miss by for half-filled f shells, so which direction is easier isn't settled.", "In meV per magnetic atom, the energy along a less that along c is made of +0.063 from spin–orbit coupling in second variation, +0.006 from making it self-consistent and −0.071 from the dipolar fields between the atoms (without a sample's shape). Half the change in each element's spin–orbit energy is Eu +0.073, Mn −0.003, C +0.000, O +0.004. That splits what two elements cause together equally between them, and would add up to the first part if second order were exact.", "Orbital moments are means over a site's atoms, projected on orthogonalised (Löwdin) atomic orbitals, in second variation, and positive where parallel to the atom's spin.", "The anisotropy field 2|K|/M would be 0.108 T, but no field, magnetic hardness or energy product is given as a value, since K's sign isn't settled.", "The dipolar part is summed over the spin density of the run without spin–orbit coupling. It leaves out each atom's field on itself, taking an atom to be all the points that lie nearest to it. With touching spheres as the atoms, it would be −0.073 meV per magnetic atom, in place of −0.071.", "In its projected form, r²SCAN sees the spin density only along the direction that is being tested, so a tilt of the spins away from that direction has no exchange field. Symmetry lets the spins cant when they lie along some of these directions. The projected form leaves out the energy of that canting, which can exceed the whole anisotropy, and reverse its sign. Second variation in the multicollinear form, which includes canting but can also give an ion a false anisotropy, above all one of spin ½, would make the whole energy along a less that along c +0.0010 meV per magnetic atom, in place of −0.0031, and c the easiest direction.", "The finest k-mesh has 1,568 points, with a smearing of 0.05 eV. The directions are compared by their free energies at that smearing. The PAW data and the cutoff, of 594 eV, are the defaults of the DFT code.", "The remaining notes are on the crystal's structure and ground state.", "The magnetic order is undecided, since the lowest states are too close to rank with confidence."]}, "run_times": {"this_property": ["r²SCAN single point, 2 runs (10 atoms, spin-polarised): 45 s (196 k-points) and 88 s (81 k-points) on 16 vCPUs (Intel Xeon).", "NumPy and SciPy, dipolar sum over the spin density: 7 s on 16 vCPUs (Intel Xeon).", "r²SCAN single point with force-theorem magnetic anisotropy, continued from the converged state (10 atoms, 196 k-points, 1,568-point k-mesh for the non-self-consistent bands, spin-polarised): 7.9 min on 16 vCPUs (Intel Xeon).", "r²SCAN+SOC single point, 2 runs (10 atoms, 1,568 k-points, non-collinear): 3.1 to 7.1 min each on 16 vCPUs (Intel Xeon).", "r²SCAN single point with force-theorem magnetic anisotropy (10 atoms, 196 k-points, 1,568-point k-mesh for the non-self-consistent bands, spin-polarised): 3.3 min on 16 vCPUs (Intel Xeon).", "Together these used 6.3 vCPU-hours."]}}